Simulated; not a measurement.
{"formula": "Sr6Fe5O15", "space_group": "P1", "property": "surface energy and band edges", "of": {"face": "(1 0 1)", "terminations": ["O, with FeO2 at 0.20 Å, Sr at 0.38 Å and Sr at 0.71 Å beneath it as cut", "O, with FeO2 at 0.17 Å, Sr at 0.34 Å and Sr at 0.59 Å beneath it as cut"]}, "method": {"name": "r²SCAN+U (U = 2.5 eV on Fe) on a slab", "program": "dft"}, "notes": ["The slab's two sides differ, so its energy and stress are their means, and any pair of numbers is in the order of the terminations.", "With a U, the d or f electrons at a face may have several states, and no other was sought.", "The slab is bare and stoichiometric. A learned potential (PET-OMat) chose its cut.", "The remaining notes are on the crystal's structure and ground state.", "In our tests on oxides, the gap in r²SCAN with a U missed measured ones by 0.5 eV on average, and was about as often too wide as too narrow.", "r²SCAN+U can choose the wrong magnetic order, or give one to a crystal that really has none.", "With a U, an order of the d orbitals can distort a crystal far more than it really does."], "caution": "Some of these results are doubtful; see the notes after them.", "structure": {"cell": {"a": 7.008, "b": 7.026, "c": 7.058, "alpha": 87.22, "beta": 86.62, "gamma": 87.08}, "sites": [["Sr", "1a", 0, 0, 0], ["Sr", "1a", 0.1242, 0.5338, 0.8096], ["Sr", "1a", 0.2847, 0.3547, 0.3556], ["Sr", "1a", 0.4597, 0.8497, 0.1742], ["Sr", "1a", 0.6401, 0.7094, 0.6351], ["Sr", "1a", 0.8247, 0.1796, 0.4984], ["Fe", "1a", 0.0437, 0.7521, 0.4067], ["Fe", "1a", 0.2386, 0.9519, 0.5923], ["Fe", "1a", 0.4385, 0.1537, 0.7956], ["Fe", "1a", 0.6428, 0.361, 0.9936], ["Fe", "1a", 0.8445, 0.5603, 0.1982], ["O", "1a", 0.1006, 0.6398, 0.1453], ["O", "1a", 0.1438, 0.0167, 0.3359], ["O", "1a", 0.183, 0.203, 0.7189], ["O", "1a", 0.3071, 0.6959, 0.4956], ["O", "1a", 0.3599, 0.8974, 0.8477], ["O", "1a", 0.3915, 0.2174, 0.0446], ["O", "1a", 0.4941, 0.0746, 0.5397], ["O", "1a", 0.4961, 0.4011, 0.7439], ["O", "1a", 0.5924, 0.4904, 0.2489], ["O", "1a", 0.6911, 0.1109, 0.8583], ["O", "1a", 0.7659, 0.6006, 0.9295], ["O", "1a", 0.789, 0.8125, 0.2848], ["O", "1a", 0.8932, 0.3068, 0.1333], ["O", "1a", 0.9439, 0.5016, 0.4873], ["O", "1a", 0.9796, 0.8632, 0.6603]], "relaxed_in": "r²SCAN+U (U = 2.5 eV on Fe)", "starting_structure": "a guess, made by putting other elements into another crystal's structure, and relaxing or resizing it with learned potentials", "slab": {"atoms": 104, "thickness_A": 20.4, "surface_cell": {"a": 7.03, "b": 9.65, "gamma": 89.9}}}, "values": {"mean_surface_energy_J_per_m2": null, "ionisation_energy_eV": null, "electron_affinity_eV": null}, "ground_state": {"method": "r²SCAN+U", "program": "dft", "energy_above_hull_meV_per_atom": 94, "magnetic_order": "ferrimagnetic", "kind_of_order_is_decided_in_this_method": false}, "notes_on_the_results": {"notes": ["Those differ slightly, which adds to the error of any difference between the runs, and can by itself fail a check.", "As cut, the slab has an electric field inside, from a polar cut or from charge that passes between its sides, and it wasn't relaxed. Another termination of this face needn't have one. Such a field tilts a slab's levels, and makes its energy depend on its thickness. So its figures are unreliable, and none is given as a value.", "The cut breaks 17.7 Sr–O (2.46 to 3.14 Å) and 8.9 Fe–O (1.91 to 2.21 Å) bonds per nm², besides 4.4 Sr–O (3.18 to 3.24 Å) contacts, for the two new faces together.", "The remaining notes are on the crystal's structure and ground state.", "The crystal's relaxation began in space group R32 with 26 atoms in the primitive cell, and didn't keep that symmetry.", "The magnetic order is undecided, since the states that were compared may fill their orbitals differently."], "on_the_method": {"known_error": "None applies, since it gives no value."}}, "run_times": {"this_property": ["The learned potential PET-OMat, first guess at the structure, which DFT may not use (26 atoms): 11 s on 4 vCPUs (Intel Xeon).", "The learned potential PET-OMat, screening and relaxations of candidate slabs, 6 runs: from 85 s (at most 96 atoms, 1 face) to 6.7 min (at most 96 atoms, 12 faces) on 16 vCPUs (AMD EPYC), summing to 17 min.", "r²SCAN+U single point, 22 runs (spin-polarised): from 32 s (26 atoms, 80 k-points) to 37 min (104 atoms, 48 k-points, cell with vacuum) on 16 vCPUs, summing to 2.6 h.", "r²SCAN+U single point, with its SCF unconverged, 3 runs (78 atoms, 64 k-points, spin-polarised, cell with vacuum): 71 min to 2.1 h each on 32 vCPUs, summing to 5.0 h.", "r²SCAN+U single point, with its SCF unconverged, 4 runs (78 atoms, 16 k-points, spin-polarised, cell with vacuum): 65 to 92 min each on 16 vCPUs, summing to 4.9 h.", "r²SCAN+U single point, out of memory, 5 runs (78 atoms, spin-polarised, cell with vacuum): from 3 s (16 k-points) to 31 s (64 k-points) on 32 vCPUs, summing to 79 s.", "r²SCAN+U single point, 4 runs (78 atoms, spin-polarised, cell with vacuum): from 66 min (64 k-points) to 4.1 h (16 k-points) on 32 vCPUs (Intel Xeon), summing to 9.5 h.", "r²SCAN+U single point (78 atoms, 16 k-points, spin-polarised, cell with vacuum): 47 min on 16 vCPUs (AMD EPYC).", "r²SCAN+U relaxation in a fixed cell, 5 runs (spin-polarised): from 77 s (26 atoms, 80 k-points, 7 steps) to 23 min (78 atoms, 36 k-points, cell with vacuum, 14 steps) on 16 vCPUs, summing to 47 min.", "r²SCAN+U single point with band energies, 3 runs (spin-polarised): from 18 s (26 atoms, 3×3×3 k-mesh, bands at 1 k-point) to 13 min (78 atoms, 64 k-points, bands at 20 k-points, cell with vacuum) on 16 vCPUs (AMD EPYC), summing to 14 min.", "HSE06 single point with band energies (26 atoms, 3×3×3 k-mesh, bands at 4 k-points, spin-polarised): 2.1 min on 16 vCPUs (AMD EPYC).", "HSE06 single point, with its SCF unconverged (52 atoms, 9 k-points, spin-polarised, cell with vacuum): 6.1 min on 16 vCPUs (AMD EPYC).", "HSE06 single point (52 atoms, 9 k-points, spin-polarised, cell with vacuum): 5.1 h on 16 vCPUs (Intel Xeon).", "Together these used 699 vCPU-hours.", "These runs were for 9 cuts of its faces together."]}}